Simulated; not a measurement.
{"formula": "RbVP2S7", "space_group": "C2", "property": "surface energy and band edges", "of": {"face": "(0 2 1)", "terminations": ["S, with S at 0.36 Å and P at 0.48 Å beneath it as cut", "S, with S at 0.38 Å and VS at 0.95 Å beneath it as cut"]}, "method": {"name": "r²SCAN+rVV10 on a slab", "program": "dft"}, "notes": ["The cut breaks 7.3 Rb–S (3.43 to 4.13 Å), 1.5 P–S (2.01 Å) and 1.5 V–S (2.47 Å) bonds per nm², for the two new faces together.", "The slab's two sides differ, so its energy and stress are their means, and any pair of numbers is in the order of the terminations.", "The slab is bare and stoichiometric. A learned potential (PET-OMat) chose its cut.", "The remaining notes are on the crystal's structure and ground state.", "Without a U, the gap in r²SCAN+rVV10 of a compound with moments on an open d shell can be several times too narrow.", "r²SCAN+rVV10 can choose the wrong magnetic order, or give one to a crystal that really has none."], "caution": "Some of these results are doubtful; see the notes after them.", "structure": {"cell": {"a": 8.589, "b": 9.572, "c": 6.431, "beta": 97.83}, "sites": [["Rb", "2a", 0, 0, 0], ["V", "2b", 0, 0.3837, 0.5], ["P", "4c", 0.198, 0.7398, 0.5851], ["S", "2b", 0, 0.875, 0.5], ["S", "4c", 0.1322, 0.5672, 0.7286], ["S", "4c", 0.1602, 0.3589, 0.2116], ["S", "4c", 0.1915, 0.221, 0.6732]], "relaxed_in": "r²SCAN+rVV10", "starting_structure": "a calculated one from the Materials Project", "slab": {"atoms": 110, "thickness_A": 19.1, "surface_cell": {"a": 8.59, "b": 16.03, "gamma": 83.7}}}, "values": {"mean_surface_energy_J_per_m2": null, "ionisation_energy_eV": null, "electron_affinity_eV": null}, "ground_state": {"method": "r²SCAN+rVV10", "program": "dft", "energy_above_hull_meV_per_atom": 0, "magnetic_order": "antiferromagnetic"}, "notes_on_the_results": {"notes": ["As cut, the slab has an electric field inside, from a polar cut or from charge that passes between its sides, and it wasn't relaxed. Another termination of this face needn't have one. Such a field tilts a slab's levels, and makes its energy depend on its thickness. So its figures are unreliable, and none is given as a value."], "on_the_method": {"known_error": "None applies, since it gives no value."}}, "run_times": {"this_property": ["The learned potential PET-OMat, first guess at the structure, which DFT may not use (22 atoms): 13 s on 4 vCPUs (Intel Xeon).", "The learned potential PET-OMat, screening and relaxations of candidate slabs, 4 runs (at most 96 atoms): from 1.7 min (1 face) to 7.9 min (14 faces) on 16 vCPUs (AMD EPYC), summing to 14 min.", "r²SCAN+rVV10 relaxation in a fixed cell, 10 runs (spin-polarised, cell with vacuum): from 2.3 min (44 atoms, 9 k-points, 7 steps) to 8.9 min (66 atoms, 9 k-points, 8 steps) on 16 vCPUs, summing to 48 min.", "r²SCAN+rVV10 relaxation in a fixed cell, 2 runs (110 atoms, 16 k-points, spin-polarised, cell with vacuum): 8.8 min (5 steps) and 15 min (9 steps) on 32 vCPUs (Intel Xeon).", "r²SCAN+rVV10 single point, 24 runs (spin-polarised): from 11 s (22 atoms, 63 k-points) to 26 min (110 atoms, 25 k-points, cell with vacuum) on 16 vCPUs, summing to 1.7 h.", "r²SCAN+rVV10 single point, 2 runs (110 atoms, 25 k-points, spin-polarised, cell with vacuum): 8.5 to 13 min each on 32 vCPUs (Intel Xeon).", "r²SCAN+rVV10 single point with band energies, 5 runs (spin-polarised): from 10 s (22 atoms, 16 k-points, bands at 1 k-point) to 7.0 min (66 atoms, 9 k-points, bands at 14 k-points, cell with vacuum) on 16 vCPUs (Intel Xeon), summing to 17 min.", "r²SCAN+rVV10 single point with band energies, 2 runs (110 atoms, 25 k-points, bands at 14 k-points, spin-polarised, cell with vacuum): 14 to 16 min each on 32 vCPUs (Intel Xeon).", "HSE06 single point with band energies (22 atoms, 16 k-points, bands at 1 k-point, spin-polarised): 51 s on 16 vCPUs (Intel Xeon).", "HSE06 single point, 5 runs (4 k-points, spin-polarised, cell with vacuum): from 3.9 min (44 atoms) to 20 min (66 atoms) on 16 vCPUs (Intel Xeon), summing to 52 min.", "Together these used 103 vCPU-hours.", "These runs were for 7 cuts of its faces together."]}}